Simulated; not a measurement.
{"material": "I4/mcm Hf₂Ge(112) on I4/mcm Mo₅Si₃(101)", "family": "joints between two conductors", "design": {"substrate": "Mo5Si3", "film": "Hf2Ge", "fit": 1}, "method": "One abrupt interface between two stoichiometric slabs in vacuum, at 0 K, with the film strained to the substrate. Indices are on the axes of each space group's standard setting. Each crystal was relaxed beforehand in r²SCAN+rVV10 in VASP. The learned potential PET-MAD ranked its faces and endings, and with D3 chose the arrangement, and but for magnetic metals and some other magnets set the film's thinning and inner displacements and each slab's far face, which DFT holds as they are. r²SCAN+rVV10 in our DFT code (PAW, 480 eV, dipole correction) relaxed up to 6 Å on each side of the interface, and the same atoms of each slab alone, for up to three pairs of endings. The values are those of the pair with the highest work of separation less the cost of its two cuts, which is the potential's less what the bare slabs gain in DFT.", "check_against_measurements": {"summary": "The works were compared with published values for 30 pairs. The 6 pairs of solid elements, whose values rest on estimated surface energies, were 0.27 J/m² off (root mean square), but the 24 of a metal on a carbide, nitride or boride, mostly measured as liquid drops and then raised by 28% (the median by which the solid metals' calculated surface energies exceed their liquids' measured surface tensions), were 1.3 J/m² too high on average, and their differences hardly beat predicting none (1.15 against 1.26 J/m²). The work functions of 41 faces, nearly all of elements, were 0.31 eV off, and 0.11 eV too low on average. Works between other compounds, and the distance, are unchecked. About a fifth of the library was added after this comparison: most of its magnets, ordered alloys and semimetals, every crystal of over 24 atoms, and those with Pr, Nd or a noble gas.", "properties": {"work of separation": {"bar": "missed, with an error in a change of 1.18 J/m², against a bar of 0.45 and 1.44 for predicting no change", "least_change_taken_as_resolved": "1.45 J/m²"}, "contact potential": {"bar": "missed, with an error in a change of 0.41 eV, against a bar of 0.30 and 0.82 for predicting no change", "least_change_taken_as_resolved": "0.45 eV"}}}, "warnings": ["Nothing tests how far the two crystals would react in time, or whether this interface could be grown. Other faces, endings or oxygen contents can give very different values."], "substrate": {"formula": "Mo5Si3", "space_group": "I4/mcm", "lattice_lengths_A": [9.634, 9.634, 4.892], "face": "(101)", "cells_in_the_ending": 1, "outer_planes_before_relaxing": "Mo, MoSi at 0.5 Å, Mo₂Si at 0.8 Å, Si at 1.1 Å", "on_the_relaxed_bare_face": "each element's outermost atom lies at a depth of 0.0 Å for Mo and 0.2 Å for Si", "bare_work_function_eV": 4.54}, "film": {"formula": "Hf2Ge", "space_group": "I4/mcm", "lattice_lengths_A": [6.576, 6.576, 5.258], "face": "(112)", "cells_in_the_ending": 1, "outer_planes_before_relaxing": "Hf, Hf at 0.9 Å, Hf₂Ge₂ at 1.6 Å, Hf at 2.3 Å", "on_the_relaxed_bare_face": "each element's outermost atom lies at a depth of 0.0 Å for Hf and 1.1 Å for Ge", "note": "The lattice lengths are the unstrained crystal's, and the bare levels the strained film's.", "bare_work_function_eV": 3.3}, "fit": "2 cells of Hf₂Ge(112) on 2 of Mo₅Si₃(101), with [1-10] along [010], in 104.1 Å² and 168 atoms; the film is strained by +3.6% and +1.1% in the plane and −1.0% along its normal", "values": {"work_of_separation_J_per_m2": 4.25, "shortest_distance_across_A": 2.51, "contact_potential_eV": -1.24}, "standard_errors": {"work_of_separation_J_per_m2": 0.03, "contact_potential_eV": 0.34, "shortest_distance_across_A": 0.02}, "definitions": {"work_of_separation_J_per_m2": "The energy to part the interface into two relaxed slabs, with the film still strained.", "shortest_distance_across_A": "The shortest distance between an atom of the substrate and one of the film.", "contact_potential_eV": "The film's work function less the substrate's, on the bare faces that join.", "standard_errors": "Rough allowances for tied endings, a field in a slab, charge in r²SCAN's bands or a semimetal's gap on the k-mesh. They aren't statistical, and leave out the method's own error."}, "search": ["the learned potential PET-MAD, with D3's dispersion, relaxed 126 placings of 9 pairs of endings, and has a work of separation of 4.37 J/m² for this one", "Mo₅Si₃ ends, before relaxing and in one cell of its face, in Mo, MoSi at 0.5 Å, Mo₂Si at 0.8 Å, Si at 1.1 Å", "Hf₂Ge ends, before relaxing and in one cell of its face, in Hf, Hf at 0.9 Å, Hf₂Ge₂ at 1.6 Å, Hf at 2.3 Å"], "other_endings": ["in the same DFT with Mo₅Si₃ ending in Mo, Mo at 0.7 Å, MoSi at 1.2 Å, Mo₂Si at 1.5 Å and Hf₂Ge ending in Hf, Hf₂Ge₂ at 0.7 Å, Hf at 1.4 Å, Hf at 2.3 Å, which ranks 0.09 J/m² behind: contact potential −0.57 eV and work of separation 4.18 J/m², with a bare work function of 4.27 eV for Mo₅Si₃, a bare work function of 3.71 eV for Hf₂Ge and Hf–Si nearest across (its joined cell's furthest atom, of Si, moved 0.92 Å)", "in the same DFT with Mo₅Si₃ ending in MoSi, Mo₂Si at 0.4 Å, Si at 0.7 Å, Mo at 1.1 Å, which ranks 0.22 J/m² behind: contact potential −1.18 eV and work of separation 4.17 J/m², with a bare work function of 4.48 eV for Mo₅Si₃ and Hf–Si nearest across (its joined cell's furthest atom, of Hf, moved 1.10 Å)", "another pair of endings ties with the first, in this ranking or in the potential's alone, so its values could have come first"], "bonding": "shortest distance across 2.51 Å (Hf–Mo, the film's atom first); contacts within 1.17 times their covalent radii and 0.7 Å of both atoms' shortest: Hf–Mo 21.1 per nm² at 2.51–3.34 Å, Hf–Si 14.4 per nm² at 2.53–3.33 Å, Ge–Mo 5.8 per nm² at 2.66–3.13 Å", "structure": {"cell_A": [[-6.411, 7.19, 0.0], [-8.064, -7.19, 0.0], [0.0, 0.0, 38.4]], "symbols": "Mo Si Mo Mo Si Mo Si Mo Mo Si Mo Mo Si Mo Si Mo Mo Si Mo Mo Si Mo Si Mo Mo Si Mo Mo Si Mo Si Mo Mo Si Mo Mo Si Mo Si Mo Mo Si Mo Mo Si Mo Si Mo Mo Si Mo Mo Si Mo Si Mo Mo Si Mo Mo Si Mo Si Mo Mo Si Mo Mo Si Mo Si Mo Mo Si Mo Mo Si Mo Si Mo Mo Si Mo Mo Si Mo Si Mo Mo Si Mo Mo Si Mo Si Mo Hf Hf Ge Ge Hf Hf Hf Hf Ge Ge Hf Hf Hf Hf Ge Ge Hf Hf Hf Hf Ge Ge Hf Hf Hf Hf Ge Ge Hf Hf Hf Hf Ge Ge Hf Hf Hf Hf Ge Ge Hf Hf Hf Hf Ge Ge Hf Hf Hf Hf Ge Ge Hf Hf Hf Hf Ge Ge Hf Hf Hf Hf Ge Ge Hf Hf Hf Hf Ge Ge Hf Hf", "substrate_atoms": 96, "positions_from_the_learned_potential_A": [[-11.38, -0.78, 6.53], [-6.41, 2.88, 6.74], [-8.54, -2.06, 6.99], [-6.59, 0.38, 6.9], [-10.78, -3.25, 6.76], [-4.11, 1.82, 7.28], [-1.98, 0.38, 7.12], [-5.03, 4.8, 7.7], [-9.27, -4.69, 8.3], [-12.24, -0.18, 8.86], [-10.22, -1.67, 8.98], [-7.56, -0.26, 9.06], [-3.49, 3.35, 9.13], [-5.86, 2.19, 9.28], [-7.97, -2.83, 9.47], [-2.98, 0.91, 9.89], [-4.89, 5.0, 10.52], [-8.79, -5.67, 10.92], [-10.06, -3.51, 11.17], [-8.38, -1.01, 11.28], [-4.33, 2.59, 11.3], [-5.7, 0.38, 11.4], [-10.93, -1.14, 11.64], [-6.69, 3.38, 12.04], [-2.83, 1.04, 12.71], [-5.82, 5.56, 13.1], [-3.8, 4.04, 13.33], [-9.2, -1.77, 13.45], [-5.16, 1.83, 13.46], [-8.34, -6.44, 13.57], [-9.61, -4.31, 13.84], [-11.86, -0.56, 14.15], [-6.51, 3.52, 14.81], [-2.39, 0.03, 15.32], [-3.63, 2.19, 15.52], [-10.04, -2.53, 15.64], [-6.02, 1.07, 15.62], [-6.51, 6.18, 15.73], [-4.49, 4.56, 15.87], [-9.18, -5.36, 16.47], [-11.69, -0.4, 16.77], [-8.36, -3.24, 17.36], [-5.38, 2.5, 17.57], [-10.91, -3.19, 17.91], [-6.8, 0.37, 18.05], [-9.07, -0.81, 17.77], [-3.21, 1.42, 18.35], [-5.48, 5.07, 18.15], [-4.14, -0.78, 6.53], [-7.24, -4.31, 6.74], [-7.71, 5.13, 6.99], [-13.83, 0.38, 6.9], [-9.95, 3.94, 6.76], [-11.35, 1.82, 7.28], [-9.22, 0.38, 7.12], [-5.86, -2.39, 7.7], [-8.44, 2.5, 8.3], [-5.0, -0.18, 8.86], [-2.98, -1.67, 8.98], [-0.32, -0.26, 9.06], [-4.32, -3.84, 9.13], [-6.68, -5.0, 9.28], [-7.14, 4.36, 9.47], [-10.22, 0.91, 9.89], [-5.72, -2.19, 10.52], [-7.96, 1.52, 10.92], [-9.23, 3.68, 11.17], [-1.14, -1.01, 11.28], [-11.57, 2.59, 11.3], [-12.94, 0.38, 11.4], [-3.7, -1.14, 11.64], [-7.51, -3.81, 12.04], [-10.07, 1.04, 12.71], [-6.65, -1.63, 13.1], [-4.64, -3.14, 13.35], [-1.97, -1.74, 13.46], [-6.01, -5.34, 13.48], [-7.52, 0.75, 13.56], [-8.81, 2.91, 13.84], [-4.64, -0.57, 14.19], [-7.36, -3.67, 14.9], [-9.58, 0.07, 15.24], [-10.89, 2.23, 15.53], [-2.92, -2.45, 15.63], [-6.87, -6.02, 15.7], [-7.34, -1.09, 15.72], [-5.4, -2.66, 16.12], [-8.28, 1.93, 16.36], [-4.54, -0.42, 17.0], [-7.48, 4.25, 17.05], [-6.19, -4.76, 17.9], [-3.64, -3.14, 17.97], [-14.02, 0.31, 18.04], [-1.91, -0.76, 18.2], [-10.11, 1.52, 18.09], [-6.54, -2.17, 18.45], [-10.35, -3.89, 31.66], [-8.35, -6.13, 31.67], [-4.89, 2.19, 31.86], [-1.7, -1.4, 31.87], [-7.34, 3.24, 31.05], [-3.18, 0.5, 30.4], [-6.37, 6.09, 29.54], [-4.4, 3.87, 29.54], [-2.58, -2.19, 29.57], [-5.78, 1.4, 29.57], [-9.3, -4.96, 28.9], [-7.33, 3.25, 28.01], [-4.15, 1.6, 27.28], [-2.19, -0.6, 27.28], [-10.81, -3.1, 27.29], [-7.62, -6.67, 27.29], [-5.41, 4.97, 26.6], [-9.13, -4.81, 25.73], [-8.33, 4.34, 25.03], [-6.37, 2.13, 25.03], [-0.52, -0.37, 25.04], [-3.73, 3.24, 25.03], [-3.18, 0.51, 24.35], [-5.25, 5.09, 23.48], [-10.12, -3.7, 22.72], [-8.19, -5.91, 22.79], [-4.68, 2.36, 22.76], [-1.51, -1.23, 22.8], [-7.34, 3.25, 22.16], [-2.92, 0.68, 21.29], [-6.35, 6.18, 20.55], [-4.27, 3.83, 20.39], [-2.51, -2.17, 20.41], [-5.76, 1.5, 20.5], [-9.01, -4.95, 19.56], [-7.63, 2.94, 19.2], [-6.32, -0.29, 31.66], [-4.32, -2.54, 31.67], [-8.93, -1.41, 31.86], [-5.73, -5.0, 31.87], [-11.37, -0.35, 31.05], [-7.21, -3.09, 30.4], [-10.4, 2.49, 29.54], [-8.43, 0.28, 29.54], [-6.61, -5.78, 29.57], [-9.81, -2.2, 29.57], [-5.27, -1.36, 28.9], [-11.36, -0.34, 28.01], [-8.18, -1.99, 27.28], [-6.22, -4.19, 27.28], [-6.78, 0.5, 27.29], [-3.59, -3.08, 27.29], [-9.44, 1.37, 26.6], [-5.1, -1.22, 25.73], [-12.36, 0.74, 25.03], [-10.4, -1.46, 25.03], [-4.55, -3.96, 25.04], [-7.76, -0.36, 25.03], [-7.21, -3.1, 24.34], [-9.29, 1.51, 23.48], [-6.08, -0.11, 22.82], [-4.13, -2.31, 22.8], [-8.71, -1.25, 22.76], [-5.55, -4.81, 22.79], [-11.36, -0.37, 22.19], [-6.98, -2.91, 21.25], [-10.46, 2.7, 20.5], [-8.34, 0.21, 20.48], [-6.59, -5.69, 20.51], [-9.63, -2.28, 20.13], [-4.86, -0.98, 19.91], [-11.48, -0.42, 19.34]], "relaxed_positions_A": [[-11.38, -0.78, 6.53], [-6.41, 2.88, 6.74], [-8.54, -2.06, 6.99], [-6.59, 0.38, 6.9], [-10.78, -3.25, 6.76], [-4.11, 1.82, 7.28], [-1.98, 0.38, 7.12], [-5.03, 4.8, 7.7], [-9.27, -4.69, 8.3], [-12.24, -0.18, 8.86], [-10.22, -1.67, 8.98], [-7.56, -0.26, 9.06], [-3.49, 3.35, 9.13], [-5.86, 2.19, 9.28], [-7.97, -2.83, 9.47], [-2.98, 0.91, 9.89], [-4.89, 5.0, 10.52], [-8.79, -5.67, 10.92], [-10.06, -3.51, 11.17], [-8.38, -1.01, 11.28], [-4.33, 2.59, 11.3], [-5.7, 0.38, 11.4], [-10.93, -1.14, 11.64], [-6.69, 3.38, 12.04], [-2.83, 1.04, 12.71], [-5.82, 5.56, 13.1], [-3.8, 4.05, 13.34], [-9.2, -1.77, 13.47], [-5.16, 1.83, 13.46], [-8.34, -6.43, 13.57], [-9.61, -4.29, 13.85], [-11.88, -0.56, 14.15], [-6.51, 3.52, 14.82], [-2.4, 0.02, 15.31], [-3.63, 2.18, 15.51], [-10.06, -2.54, 15.67], [-6.02, 1.08, 15.63], [-6.52, 6.2, 15.75], [-4.5, 4.57, 15.91], [-9.2, -5.38, 16.5], [-11.68, -0.37, 16.82], [-8.33, -3.25, 17.37], [-5.39, 2.49, 17.61], [-10.91, -3.2, 17.94], [-6.83, 0.37, 18.06], [-9.08, -0.88, 17.82], [-3.2, 1.42, 18.36], [-5.45, 5.05, 18.21], [-4.14, -0.78, 6.53], [-7.24, -4.31, 6.74], [-7.71, 5.13, 6.99], [-13.83, 0.38, 6.9], [-9.95, 3.94, 6.76], [-11.35, 1.82, 7.28], [-9.22, 0.38, 7.12], [-5.86, -2.39, 7.7], [-8.44, 2.5, 8.3], [-5.0, -0.18, 8.86], [-2.98, -1.67, 8.98], [-0.32, -0.26, 9.06], [-4.32, -3.84, 9.13], [-6.68, -5.0, 9.28], [-7.14, 4.36, 9.47], [-10.22, 0.91, 9.89], [-5.72, -2.19, 10.52], [-7.96, 1.52, 10.92], [-9.23, 3.68, 11.17], [-1.14, -1.01, 11.28], [-11.57, 2.59, 11.3], [-12.94, 0.38, 11.4], [-3.7, -1.14, 11.64], [-7.51, -3.81, 12.04], [-10.07, 1.04, 12.71], [-6.65, -1.63, 13.1], [-4.65, -3.15, 13.37], [-1.98, -1.75, 13.47], [-6.0, -5.34, 13.49], [-7.52, 0.76, 13.56], [-8.8, 2.92, 13.87], [-4.64, -0.57, 14.18], [-7.36, -3.67, 14.91], [-9.59, 0.03, 15.26], [-10.88, 2.21, 15.53], [-2.93, -2.45, 15.67], [-6.86, -6.02, 15.72], [-7.32, -1.09, 15.75], [-5.4, -2.69, 16.17], [-8.3, 1.94, 16.37], [-4.52, -0.41, 16.99], [-7.46, 4.23, 17.09], [-6.16, -4.77, 17.93], [-3.62, -3.15, 18.0], [-14.01, 0.31, 18.06], [-1.9, -0.79, 18.24], [-10.07, 1.47, 18.16], [-6.49, -2.19, 18.48], [-10.33, -3.85, 31.72], [-8.33, -6.09, 31.73], [-4.87, 2.23, 31.92], [-1.68, -1.36, 31.92], [-7.31, 3.28, 31.11], [-3.16, 0.54, 30.46], [-6.35, 6.13, 29.6], [-4.38, 3.91, 29.59], [-2.56, -2.15, 29.63], [-5.76, 1.44, 29.62], [-9.28, -4.92, 28.95], [-7.31, 3.29, 28.07], [-4.13, 1.64, 27.34], [-2.16, -0.56, 27.33], [-10.79, -3.06, 27.35], [-7.6, -6.63, 27.35], [-5.38, 5.01, 26.66], [-9.11, -4.77, 25.79], [-8.3, 4.38, 25.09], [-6.34, 2.17, 25.09], [-0.5, -0.33, 25.09], [-3.71, 3.28, 25.09], [-3.16, 0.54, 24.39], [-5.24, 5.12, 23.53], [-10.11, -3.68, 22.76], [-8.18, -5.9, 22.82], [-4.67, 2.38, 22.82], [-1.5, -1.2, 22.85], [-7.32, 3.29, 22.2], [-2.9, 0.69, 21.33], [-6.36, 6.2, 20.58], [-4.29, 3.8, 20.42], [-2.51, -2.16, 20.43], [-5.8, 1.51, 20.55], [-9.0, -4.91, 19.6], [-7.67, 2.9, 19.24], [-6.29, -0.25, 31.72], [-4.3, -2.5, 31.73], [-8.9, -1.37, 31.92], [-5.71, -4.96, 31.92], [-11.35, -0.31, 31.11], [-7.19, -3.05, 30.46], [-10.38, 2.53, 29.6], [-8.41, 0.32, 29.59], [-6.59, -5.74, 29.63], [-9.79, -2.16, 29.62], [-5.25, -1.32, 28.95], [-11.34, -0.3, 28.07], [-8.16, -1.95, 27.34], [-6.2, -4.15, 27.33], [-6.76, 0.54, 27.35], [-3.56, -3.04, 27.35], [-9.42, 1.41, 26.66], [-5.08, -1.18, 25.79], [-12.34, 0.78, 25.09], [-10.38, -1.42, 25.09], [-4.53, -3.92, 25.09], [-7.74, -0.32, 25.09], [-7.2, -3.06, 24.37], [-9.28, 1.53, 23.53], [-6.08, -0.09, 22.86], [-4.12, -2.28, 22.83], [-8.69, -1.23, 22.8], [-5.55, -4.77, 22.84], [-11.34, -0.33, 22.24], [-6.98, -2.89, 21.26], [-10.49, 2.71, 20.53], [-8.4, 0.23, 20.5], [-6.58, -5.69, 20.54], [-9.68, -2.29, 20.21], [-4.84, -0.94, 19.91], [-11.52, -0.46, 19.41]], "largest_force_eV_per_A": 0.041}, "run_times": ["structure search with the learned potential PET-MAD and D3 (168 atoms): 1,053 s on 16 vCPUs (AMD EPYC).", "r²SCAN+rVV10 relaxation of a slab in our DFT code, 8 runs (72 to 168 atoms): 113 to 1,046 s each on 16 vCPUs (Intel Xeon).", "r²SCAN+rVV10 single point of a slab in our DFT code, 3 runs (168 atoms): 270 to 445 s each on 60 vCPUs (AMD EPYC, Intel Xeon).", "r²SCAN+rVV10 single point of a slab in our DFT code, 5 runs (72 to 96 atoms): 97 to 222 s each on 16 vCPUs (AMD EPYC, Intel Xeon)."]}